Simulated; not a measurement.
{"material": "amorphous SiO₂/largely crystalline HfO₂ with an oxide layer of 50% Ca and 50% La", "family": "dipole layers between amorphous silica and largely crystalline hafnia", "design": {"dopant": "Ca", "codopant": "La", "share": 50}, "added_cations_1e14_per_cm2": {"Ca": 3.63, "La": 3.63}, "method": "Learned potentials made this structure. NEP89 quenched the two films, and PET-MAD relaxed them, and then, with every mass set to 25 u, melted the middle of the stack at 5000 K, held it at 3200 K for 4.5 ps, cooled it to 1400 K in 9 ps and then to 100 K, and relaxed it. r²SCAN at 500 eV (PAW, Γ point, dipole correction) then relaxed it for up to 12 steps, towards 0.12 eV/Å. Atoms tagged 0 stayed where the potentials put them, and those tagged 2 moved as one body. The undoped stacks' and crystalline oxides' values were calculated beforehand in the DFT code, with the same PAW files. A threshold shift is the vacuum step of a blank, which is the same stack with a layer of HfO₂, less this stack's.", "check_against_measurements": "This method missed its check: for six elements, differences between mean shifts were 0.32 V off, where 0.25 was allowed and predicting no change gives 0.44. That supports a large change's direction, and not its size. The other quantities are unchecked. No measured shift was compared for Ca.", "limits": "There is no silicon channel, gate metal or fixed charge, and the layer was put at the interface by hand. The potentials have no explicit long-range electrostatics. PET-MAD's energies favour large dipoles more than r²SCAN's do, so it probably exaggerates differences between layers. The slab's free faces can set its gap. The melt's height is fixed by an assumed volume for each oxide, which the added thickness mostly repeats.", "note": "This is one small glass. Its step scatters from glass to glass by 0.6 to 1.2 V, depending on the layer, so only the mean of many is a prediction. A state's shares are as the DFT code divides it among the atoms, and another division would give other shares.", "zero_of_the_shifts": "The blank only adds HfO₂ to HfO₂, which should shift nothing, yet its vacuum step lies 0.26 ± 0.05 V from that of the stack with no layer, for an unknown cause. So the zero of these shifts is unsure by about that much, and those from the blank were mostly more negative than the measured ones.", "threshold_shift_of_all_cells_V": {"mean": -0.722, "standard_error": 0.076, "cells": 127, "mean_from_the_stack_with_no_layer": -0.454}, "r2SCAN": {"vacuum_step_hafnia_less_silica_eV": -1.135, "slab_gap_eV": 4.486, "highest_filled_state_shares": {"Si": 0.01, "O": 0.94, "Hf": 0.04, "La": 0.01, "Ca": 0.0}, "lowest_empty_state_shares": {"Si": 0.02, "O": 0.48, "Hf": 0.23, "La": 0.22, "Ca": 0.05}, "threshold_shift_V": -0.797, "largest_force_left_eV_per_angstrom": 0.772, "dopants": {"Ca": {"effective_coordination_number": 4.82, "oxygen_bond_angstrom": 2.334, "share_of_its_oxygens_on_Si": 0.35, "share_of_its_oxygens_on_Hf": 0.65}, "La": {"effective_coordination_number": 4.89, "oxygen_bond_angstrom": 2.408, "share_of_its_oxygens_on_Si": 0.33, "share_of_its_oxygens_on_Hf": 0.67}}, "Si_O_Si_bridges": 43, "oxygens_on_one_Si": 10, "O_O_bonds": 0}, "structure_from_the_learned_potentials": {"cell_angstrom": [10.5, 10.5, 29.0], "elements": "Si O O O O Si Si O O O Si O Si O O Si Si O Si Si O O O O O O O Si O O Si O O O O O O O Si O Si Si O O Si O Si O O O O Si O O O O Si O O O Si O O Si O O Si O O Si Si Si O Hf Hf O O O O O O O O Hf O Hf O O O O O Hf O Hf O Hf O O O O O Hf Hf O O Hf Hf O O O O O Hf Hf O O O O Hf Hf O O O O Hf Hf O O O O Hf Hf O O Hf Hf O Hf Hf O O O Hf O La Ca La O O La O O O La Ca O O O Ca Ca O O", "tags": "000001011011011100101010101100101100001101100101011011011110000110100100221222121111112221212121122121112212111222111122122112111222222112212211111111111111111111", "positions_angstrom": [[2.89, 8.423, 5.818], [7.888, 6.806, 6.166], [8.286, 2.009, 7.145], [9.665, 8.575, 5.67], [4.387, 8.602, 5.243], [5.788, 0.734, 13.551], [6.776, 9.222, 8.7], [4.213, 3.92, 9.594], [7.65, 3.91, 13.627], [8.072, 8.752, 7.836], [10.33, 10.136, 11.95], [9.984, 3.709, 9.875], [1.938, 3.24, 6.885], [6.739, 10.484, 9.685], [5.746, 6.598, 13.667], [9.099, 5.152, 9.916], [1.843, 8.073, 8.359], [3.144, 2.26, 6.406], [7.156, 7.317, 13.459], [1.388, 6.0, 6.36], [8.295, 1.884, 10.357], [4.971, 0.527, 5.653], [1.368, 9.503, 11.782], [1.742, 9.541, 5.461], [8.078, 4.736, 11.176], [8.966, 5.626, 8.355], [9.33, 6.713, 10.493], [8.663, 4.781, 12.734], [0.643, 9.047, 7.818], [0.4, 2.81, 6.581], [9.864, 2.04, 10.058], [2.182, 4.626, 6.122], [3.416, 7.974, 12.37], [6.506, 0.909, 15.0], [7.006, 9.18, 5.408], [5.868, 2.868, 6.097], [1.496, 6.551, 7.892], [10.315, 5.756, 6.062], [2.044, 8.003, 11.567], [7.009, 7.982, 9.736], [8.16, 8.385, 6.242], [6.977, 1.119, 10.8], [9.052, 6.438, 16.273], [10.125, 0.452, 6.19], [8.85, 5.644, 6.731], [2.632, 2.095, 10.66], [0.329, 9.528, 6.28], [2.174, 8.013, 9.93], [4.987, 1.571, 8.157], [10.311, 4.595, 12.695], [8.474, 6.269, 13.464], [9.874, 1.693, 7.162], [10.495, 1.161, 11.302], [5.758, 2.182, 10.611], [2.157, 7.042, 5.383], [7.389, 8.013, 12.06], [8.309, 7.976, 10.752], [1.96, 4.657, 10.916], [9.306, 9.281, 10.964], [5.635, 9.435, 7.573], [4.702, 1.822, 6.564], [6.578, 3.609, 8.459], [3.113, 8.473, 7.435], [1.353, 5.162, 12.349], [9.121, 9.236, 16.334], [1.97, 3.516, 8.47], [2.637, 3.504, 9.951], [10.328, 1.296, 8.647], [8.047, 4.34, 6.267], [5.338, 2.831, 9.184], [7.188, 3.207, 6.989], [5.518, 9.542, 5.96], [3.482, 2.103, 21.93], [10.481, 0.633, 23.323], [1.925, 7.35, 18.438], [6.977, 2.103, 21.934], [5.226, 4.59, 23.699], [5.232, 7.031, 23.75], [7.356, 0.751, 17.64], [5.233, 9.84, 23.696], [0.188, 8.471, 18.15], [7.539, 8.391, 14.572], [5.309, 8.713, 20.098], [3.62, 9.928, 19.656], [1.612, 5.878, 19.751], [8.734, 7.512, 17.83], [10.478, 4.631, 21.742], [10.476, 7.354, 21.937], [10.486, 9.882, 21.738], [8.644, 0.732, 19.903], [1.734, 9.837, 23.693], [4.056, 8.252, 14.365], [3.479, 4.631, 21.744], [10.451, 4.707, 19.659], [10.479, 2.105, 21.936], [5.106, 7.521, 17.442], [5.148, 0.632, 19.136], [3.48, 7.352, 21.94], [8.727, 4.59, 23.698], [8.72, 8.737, 19.946], [6.984, 7.35, 21.931], [1.566, 2.172, 18.186], [7.207, 9.785, 16.057], [8.81, 3.422, 20.083], [1.734, 1.779, 23.746], [3.482, 0.633, 23.321], [3.413, 4.566, 19.623], [8.725, 7.035, 23.757], [5.131, 3.945, 15.473], [2.28, 8.854, 14.909], [1.95, 1.639, 16.324], [3.486, 9.877, 21.739], [6.98, 5.884, 23.326], [8.728, 3.22, 22.225], [1.712, 3.346, 20.071], [6.917, 0.657, 12.338], [1.418, 6.313, 16.864], [3.23, 3.431, 17.916], [6.978, 0.635, 23.325], [8.729, 8.47, 22.222], [5.145, 3.678, 20.0], [1.727, 4.587, 23.698], [8.733, 9.843, 23.69], [3.875, 6.186, 18.512], [8.761, 2.132, 18.462], [1.729, 8.468, 22.222], [6.951, 8.754, 17.902], [10.356, 0.833, 17.989], [7.352, 3.394, 17.655], [5.227, 1.783, 23.752], [5.228, 3.222, 22.224], [5.232, 8.468, 22.223], [1.723, 7.029, 23.752], [6.98, 9.88, 21.741], [10.475, 5.883, 23.328], [6.954, 10.046, 19.538], [4.143, 6.76, 15.826], [1.73, 3.221, 22.222], [3.476, 5.882, 23.329], [1.736, 8.712, 20.148], [8.727, 1.783, 23.752], [6.981, 4.628, 21.743], [10.451, 9.926, 19.593], [6.679, 6.298, 17.656], [0.761, 10.302, 15.796], [7.401, 4.949, 15.936], [5.41, 2.257, 17.218], [1.101, 6.801, 12.176], [5.302, 8.993, 15.956], [5.207, 4.166, 13.259], [4.737, 1.928, 13.23], [10.094, 10.047, 13.537], [2.424, 4.833, 13.518], [2.782, 4.876, 15.923], [3.216, 0.584, 12.014], [9.126, 6.049, 19.159], [1.978, 0.618, 19.366], [3.407, 8.742, 18.041], [9.858, 7.688, 14.665], [7.035, 4.928, 19.478], [4.861, 9.912, 13.424], [10.44, 3.428, 18.034]]}, "structure_after_r2SCAN": {"cell_angstrom": [10.5, 10.5, 29.0], "elements": "Si O O O O Si Si O O O Si O Si O O Si Si O Si Si O O O O O O O Si O O Si O O O O O O O Si O Si Si O O Si O Si O O O O Si O O O O Si O O O Si O O Si O O Si O O Si Si Si O Hf Hf O O O O O O O O Hf O Hf O O O O O Hf O Hf O Hf O O O O O Hf Hf O O Hf Hf O O O O O Hf Hf O O O O Hf Hf O O O O Hf Hf O O O O Hf Hf O O Hf Hf O Hf Hf O O O Hf O La Ca La O O La O O O La Ca O O O Ca Ca O O", "tags": "000001011011011100101010101100101100001101100101011011011110000110100100221222121111112221212121122121112212111222111122122112111222222112212211111111111111111111", "positions_angstrom": [[2.89, 8.423, 5.818], [7.888, 6.806, 6.166], [8.286, 2.009, 7.145], [9.665, 8.575, 5.67], [4.387, 8.602, 5.243], [5.951, 0.654, 13.315], [6.776, 9.222, 8.7], [4.214, 3.942, 9.578], [7.618, 3.682, 13.421], [8.072, 8.752, 7.836], [10.274, 10.222, 11.768], [10.061, 3.79, 9.842], [1.938, 3.24, 6.885], [6.795, 10.573, 9.545], [5.846, 6.148, 12.954], [9.143, 5.21, 9.902], [1.843, 8.073, 8.359], [3.144, 2.26, 6.406], [7.089, 7.082, 13.299], [1.388, 6.0, 6.36], [8.313, 2.027, 10.205], [4.971, 0.527, 5.653], [1.262, 9.491, 11.667], [1.742, 9.541, 5.461], [8.086, 4.775, 11.09], [8.966, 5.626, 8.355], [9.364, 6.779, 10.445], [8.622, 4.653, 12.656], [0.643, 9.047, 7.818], [0.4, 2.81, 6.581], [9.892, 2.139, 9.996], [2.182, 4.626, 6.122], [3.345, 8.01, 12.327], [6.667, 0.808, 14.757], [7.006, 9.18, 5.408], [5.868, 2.868, 6.097], [1.496, 6.551, 7.892], [10.315, 5.756, 6.062], [1.973, 8.005, 11.534], [6.978, 8.066, 9.84], [8.16, 8.385, 6.242], [7.052, 1.188, 10.658], [8.931, 6.081, 16.318], [10.125, 0.452, 6.19], [8.85, 5.644, 6.731], [2.701, 2.216, 10.821], [0.329, 9.528, 6.28], [2.165, 7.968, 9.915], [4.987, 1.571, 8.157], [10.291, 4.543, 12.6], [8.421, 6.075, 13.504], [9.874, 1.693, 7.162], [10.526, 1.264, 11.22], [5.798, 2.235, 10.585], [2.157, 7.042, 5.383], [7.731, 8.111, 12.222], [8.359, 8.047, 10.746], [1.941, 4.763, 10.797], [9.288, 9.407, 10.733], [5.635, 9.435, 7.573], [4.702, 1.822, 6.564], [6.578, 3.609, 8.459], [3.113, 8.473, 7.435], [1.311, 5.148, 12.253], [8.976, 8.98, 15.821], [1.97, 3.516, 8.47], [2.636, 3.538, 9.954], [10.328, 1.296, 8.647], [8.047, 4.34, 6.267], [5.329, 2.848, 9.16], [7.188, 3.207, 6.989], [5.518, 9.542, 5.96], [3.206, 1.997, 21.551], [10.205, 0.527, 22.944], [1.641, 7.35, 17.985], [6.701, 1.997, 21.556], [4.95, 4.484, 23.321], [4.956, 6.926, 23.372], [7.151, 0.598, 17.342], [4.957, 9.734, 23.317], [-0.164, 8.325, 17.875], [6.833, 7.89, 14.649], [5.027, 8.587, 19.661], [3.344, 9.884, 19.295], [1.269, 5.733, 19.071], [8.408, 7.278, 17.73], [10.202, 4.525, 21.364], [10.2, 7.248, 21.559], [10.21, 9.776, 21.36], [8.427, 0.624, 19.556], [1.458, 9.731, 23.315], [4.043, 8.518, 14.226], [3.203, 4.526, 21.365], [10.144, 4.584, 19.304], [10.203, 2.0, 21.558], [4.922, 7.59, 17.24], [4.906, 0.555, 18.796], [3.203, 7.246, 21.561], [8.451, 4.484, 23.319], [8.446, 8.633, 19.632], [6.708, 7.244, 21.552], [1.304, 2.12, 17.799], [7.112, 9.613, 15.784], [8.524, 3.272, 19.707], [1.457, 1.673, 23.367], [3.206, 0.527, 22.942], [3.144, 4.487, 19.23], [8.449, 6.929, 23.379], [4.966, 3.881, 15.144], [2.451, 9.568, 14.375], [1.658, 1.7, 15.933], [3.209, 9.771, 21.36], [6.704, 5.778, 22.948], [8.452, 3.114, 21.846], [1.447, 3.276, 19.697], [7.117, 0.708, 12.174], [1.392, 6.774, 16.095], [3.008, 3.348, 17.546], [6.702, 0.529, 22.946], [8.453, 8.364, 21.844], [4.833, 3.584, 19.672], [1.451, 4.481, 23.32], [8.457, 9.737, 23.312], [3.602, 6.129, 18.079], [8.504, 2.023, 18.083], [1.453, 8.362, 21.843], [6.796, 8.653, 17.62], [10.106, 0.73, 17.602], [7.057, 3.233, 17.274], [4.951, 1.678, 23.374], [4.952, 3.116, 21.846], [4.956, 8.362, 21.845], [1.447, 6.923, 23.373], [6.704, 9.774, 21.363], [10.199, 5.777, 22.949], [6.703, 9.986, 19.205], [4.208, 6.881, 15.483], [1.454, 3.115, 21.844], [3.2, 5.776, 22.951], [1.492, 8.617, 19.759], [8.451, 1.677, 23.373], [6.704, 4.522, 21.364], [10.182, 9.836, 19.229], [6.433, 6.232, 17.469], [0.528, 10.325, 15.35], [7.113, 4.891, 15.635], [5.195, 1.988, 16.675], [1.057, 6.794, 12.185], [5.039, 9.303, 15.92], [5.09, 4.027, 12.763], [4.797, 1.764, 13.169], [9.944, 10.237, 13.319], [2.396, 4.732, 13.366], [2.884, 4.941, 15.666], [3.026, 0.564, 12.273], [8.749, 5.928, 19.112], [1.713, 0.552, 18.981], [3.125, 8.718, 17.674], [10.021, 7.131, 14.821], [6.723, 4.702, 19.127], [5.142, 9.782, 13.115], [10.151, 3.336, 17.666]]}, "run_times": ["melt and quench of 2 cells with the learned potential PET-MAD, 64 runs (162 atoms): 2,109 to 5,651 s each on 4 vCPUs (AMD EPYC, Intel Xeon).", "r²SCAN relaxation, 128 runs (162 atoms): 99 to 1,797 s each on 16 vCPUs (AMD EPYC, Intel Xeon).", "HSE06 single point, 4 runs (162 atoms): 420 to 709 s each on 16 vCPUs (AMD EPYC)."]}